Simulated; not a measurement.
{"formula": "CsPt2Se3", "space_group": "R-3m", "property": "Seebeck coefficient against doping and temperature", "of": {"carriers": "holes"}, "method": {"name": "Boltzmann equation at a constant relaxation time, on HSE06's bands with spin–orbit coupling, as our own script fitted them to its levels and r²SCAN's", "program": "The DFT code and BoltzTraP2 26.3.1", "known_error": "In our only tests with gaps over 1 eV in r²SCAN, on three oxides and TiCoSb, whose gaps reach 2.2 eV, it fell short of all 14 measured coefficients, typically by a third."}, "notes": ["BoltzTraP2 interpolated the bands from 142 k-points that symmetry leaves distinct, and misses further points near the edges by about 2 meV.", "Each mass is that of one parabolic band with as many holes and the same conductivity or Seebeck coefficient.", "The values without an axis are for grains of all orientations side by side.", "While one sign of carrier conducts, the coefficient depends on how the relaxation time changes with energy, and not on its length. The second set of values has scattering in proportion to the density of states, which in doped crystals missed measurements by more, nearly always falling short, and sometimes had the wrong sign.", "Doping only moves the Fermi level in the static crystal's bands, which is crude at 10²¹ per cm³. Phonon drag and polarons are left out, and whether the crystal can be so doped or so heated isn't calculated.", "The remaining notes are on the crystal's structure and ground state.", "The gap in r²SCAN+rVV10 is typically 20 to 30% too narrow, by our tests.", "With spin–orbit coupling a gap in r²SCAN+rVV10 is usually too narrow, so it needn't be nearer the real one than the gap without."], "caution": "Some of these results are doubtful; see the notes after them.", "values": {"net_doping_per_cm3": [1e+18, 1e+19, 1e+20, 1e+21], "seebeck_coefficient_microvolt_per_K": {"300 K": [625, 428, 236, 81], "600 K": [726, 528, 332, 154], "900 K": [776, 580, 382, 193]}, "seebeck_coefficient_with_scattering_by_density_of_states_microvolt_per_K": {"300 K": [556, 358, 168, 29], "600 K": [662, 464, 269, 107], "900 K": [720, 533, 337, 161]}, "seebeck_coefficient_by_axis_microvolt_per_K": {"a": {"300 K": [630, 432, 241, 87], "600 K": [734, 535, 340, 162], "900 K": [784, 587, 390, 200]}, "c": {"300 K": [605, 407, 214, 44], "600 K": [677, 478, 281, 86], "900 K": [711, 515, 317, 118]}}, "conductivity_over_relaxation_time_1e18_per_ohm_m_s": {"300 K": [0.02, 0.2, 1.9, 13], "600 K": [0.014, 0.14, 1.3, 11], "900 K": [0.011, 0.11, 1.1, 9.9]}, "conductivity_over_relaxation_time_by_axis_1e18_per_ohm_m_s": {"a": {"300 K": [0.025, 0.25, 2.4, 17], "600 K": [0.018, 0.18, 1.7, 15], "900 K": [0.015, 0.15, 1.5, 14]}, "c": {"300 K": [0.011, 0.11, 1.0, 5.6], "600 K": [0.0058, 0.057, 0.55, 3.6], "900 K": [0.0035, 0.035, 0.34, 2.5]}}, "undoped_seebeck_coefficient_microvolt_per_K": {"900 K": -644}, "undoped_seebeck_coefficient_with_scattering_by_density_of_states_microvolt_per_K": {"900 K": -876}, "undoped_seebeck_coefficient_by_axis_microvolt_per_K": {"a": {"900 K": -629}, "c": {"900 K": -731}}, "undoped_conductivity_over_relaxation_time_1e18_per_ohm_m_s": {"900 K": 0.00089}, "undoped_conductivity_over_relaxation_time_by_axis_1e18_per_ohm_m_s": {"a": {"900 K": 0.0012}, "c": {"900 K": 0.00038}}, "undoped_carriers_of_each_sign_per_cm3": {"900 K": 1.4e+16}, "fermi_level_below_the_valence_band_top_eV": {"300 K": [-0.13, -0.07, 0.0, 0.09], "600 K": [-0.32, -0.2, -0.08, 0.06], "900 K": [-0.53, -0.35, -0.17, 0.02]}, "conductivity_mass_in_electron_masses": {"300 K": [1.4, 1.4, 1.5, 2.1], "600 K": [2.0, 2.1, 2.1, 2.5], "900 K": [2.5, 2.5, 2.6, 2.9]}, "seebeck_mass_in_electron_masses": {"300 K": [2.8, 2.8, 2.8, 2.8], "600 K": [3.0, 3.0, 3.0, 3.2], "900 K": [3.0, 3.0, 3.0, 3.0]}, "highest_power_factor_over_relaxation_time_1e10_W_per_m_K2_s": {"300 K": 13, "600 K": 26, "900 K": 37}, "doping_at_that_power_factor_per_cm3": {"300 K": 3e+20, "600 K": 9e+20, "900 K": 1e+21}, "seebeck_coefficient_at_that_power_factor_microvolt_per_K": {"300 K": 157, "600 K": 161, "900 K": 193}, "gap_of_these_bands_eV": 1.59}, "structure": {"cell": {"a": 7.399, "c": 21.166}, "sites": [["Cs", "6c", 0, 0, 0.1995], ["Pt", "3a", 0, 0, 0], ["Pt", "9e", 0.5, 0, 0], ["Se", "18h", 0.1624, 0.8376, 0.6075]], "relaxed_in": "r²SCAN+rVV10", "starting_structure": "a calculated one from the Materials Project"}, "ground_state": {"method": "r²SCAN+rVV10", "program": "dft", "energy_above_hull_meV_per_atom": 0, "magnetic_order": "none"}, "notes_on_the_results": {"notes": ["The bands are r²SCAN's, corrected by a fit to HSE06's own levels at 34 k-points. Near the edges the fit misses a point that is left out of it by about 8 meV, on average.", "The bands have a gap of 1.59 eV, against a gap of 1.03 eV in r²SCAN with spin–orbit coupling.", "Within 0.3 eV of their top, the valence bands have maxima at the zone-boundary point k = (0, 0.5, 1) (3 valleys) and at a point near k = (0.28, 0.43, 0.5) (6 valleys, 0.19 eV lower). Here k is in the reciprocal axes of the conventional cell. Valleys with a barrier of under 15 meV between them count as one.", "At 900 K and light doping, the undoped crystal's own electrons and holes shrink the second set's values, which then hang on the gap.", "The undoped values hang on the gap, and the coefficient above all on the assumption that electrons and holes have the same relaxation time. At 900 K they hold only for a perfect crystal, since a real one's defects can outnumber so few carriers. At 900 K the coefficient can be tens of μV/K off, since the sums count no state over 18 kT from the Fermi level. At 300 and 600 K the gap is too wide for the sums to give them.", "The highest power factor is sought among the dopings of 10¹⁷ to 10²¹ per cm³ that give the coefficient the carriers' own sign, and leave the Fermi level within 0.5 eV of the gap. At 900 K it is still rising at one of those limits."]}, "run_times": {"this_property": ["r²SCAN single point, 2 runs (12 atoms): 9 s (3×3×3 k-mesh) and 18 s (5×5×5 k-mesh) on 4 vCPUs (AMD EPYC).", "r²SCAN single point with band energies, 2 runs (12 atoms, 3×3×3 k-mesh): 12 s (bands at 16 k-points) and 17 s (bands at 40 k-points) on 4 vCPUs (AMD EPYC).", "r²SCAN+SOC single point with band energies, 5 runs (12 atoms, 3×3×3 k-mesh): from 6 s (bands at 4 k-points) to 39 s (bands at 81 k-points) on 16 vCPUs (AMD EPYC), summing to 95 s.", "Gaussian-process model of a hybrid's correction to the bands, 3 runs: 1 to 2 s each on 4 vCPUs (Intel Xeon), summing to 4 s.", "HSE06+SOC single point with band energies, 4 runs (12 atoms, 16 k-points, light settings): from 87 s (bands at 6 k-points) to 2.0 min (bands at 9 k-points) on 32 vCPUs, summing to 6.6 min.", "BoltzTraP2, band interpolation and Boltzmann transport (12 atoms, 12 bands, 142 irreducible k-points): 4 s on 4 vCPUs (Intel Xeon).", "BoltzTraP2, band interpolation and search for valleys (12 atoms, 12 bands, 142 irreducible k-points): 2 s on 4 vCPUs (Intel Xeon).", "Together these used 4.0 vCPU-hours."]}}